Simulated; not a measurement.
{"material": "amorphous SiO₂/largely crystalline HfO₂ with an oxide layer of 75% Ga and 25% Te", "family": "dipole layers between amorphous silica and largely crystalline hafnia", "design": {"dopant": "Te", "codopant": "Ga", "share": 75}, "added_cations_1e14_per_cm2": {"Ga": 5.44, "Te": 1.81}, "method": "Learned potentials made this structure. NEP89 quenched the two films, and PET-MAD relaxed them, and then, with every mass set to 25 u, melted the middle of the stack at 5000 K, held it at 3200 K for 4.5 ps, cooled it to 1400 K in 9 ps and then to 100 K, and relaxed it. r²SCAN at 500 eV (PAW, Γ point, dipole correction) then relaxed it for up to 12 steps, towards 0.12 eV/Å. Atoms tagged 0 stayed where the potentials put them, and those tagged 2 moved as one body. The undoped stacks' and crystalline oxides' values were calculated beforehand in the DFT code, with the same PAW files. A threshold shift is the vacuum step of a blank, which is the same stack with a layer of HfO₂, less this stack's.", "check_against_measurements": "This method missed its check: for six elements, differences between mean shifts were 0.32 V off, where 0.25 was allowed and predicting no change gives 0.44. That supports a large change's direction, and not its size. The other quantities are unchecked. No measured shift was compared for Ga. No measured shift was compared for Te.", "limits": "There is no silicon channel, gate metal or fixed charge, and the layer was put at the interface by hand. The potentials have no explicit long-range electrostatics. PET-MAD's energies favour large dipoles more than r²SCAN's do, so it probably exaggerates differences between layers. The slab's free faces can set its gap. The melt's height is fixed by an assumed volume for each oxide, which the added thickness mostly repeats.", "note": "This is one small glass. Its step scatters from glass to glass by 0.6 to 1.2 V, depending on the layer, so only the mean of many is a prediction. A state's shares are as the DFT code divides it among the atoms, and another division would give other shares.", "zero_of_the_shifts": "The blank only adds HfO₂ to HfO₂, which should shift nothing, yet its vacuum step lies 0.26 ± 0.05 V from that of the stack with no layer, for an unknown cause. So the zero of these shifts is unsure by about that much, and those from the blank were mostly more negative than the measured ones. This layer's mean shift is negative from the blank and positive from the stack with no layer, so the calculation doesn't show which way it moves a threshold.", "threshold_shift_of_all_cells_V": {"mean": -0.071, "standard_error": 0.067, "cells": 128, "mean_from_the_stack_with_no_layer": 0.193}, "r2SCAN": {"vacuum_step_hafnia_less_silica_eV": -1.535, "slab_gap_eV": 2.719, "highest_filled_state_shares": {"O": 0.95, "Si": 0.03, "Hf": 0.0, "Ga": 0.02, "Te": 0.0}, "lowest_empty_state_shares": {"O": 0.44, "Si": 0.0, "Hf": 0.13, "Ga": 0.02, "Te": 0.4}, "threshold_shift_V": 0.245, "largest_force_left_eV_per_angstrom": 0.069, "dopants": {"Ga": {"effective_coordination_number": 3.73, "oxygen_bond_angstrom": 1.85, "share_of_its_oxygens_on_Si": 0.11, "share_of_its_oxygens_on_Hf": 0.74}, "Te": {"effective_coordination_number": 2.98, "oxygen_bond_angstrom": 1.892, "share_of_its_oxygens_on_Si": 0.0, "share_of_its_oxygens_on_Hf": 0.67}}, "Si_O_Si_bridges": 47, "oxygens_on_one_Si": 3, "O_O_bonds": 0}, "structure_from_the_learned_potentials": {"cell_angstrom": [10.5, 10.5, 29.0], "elements": "O O O Si O Si Si Si Si O O O Si O O Si O O Si O Si O O Si O Si O Si O Si O O O O O Si O O Si O Si O O O O O O Si O O O O O O O Si O Si Si Si Si O Si O O O O O Si O O O O Hf O Hf Hf O O O O O O O O O Hf Hf O O O Hf O Hf O O O O Hf O Hf O O O Hf O Hf Hf O O O O Hf Hf Hf O Hf Hf O Hf O O O Hf Hf Hf O O O Hf O Hf O O O O O O O O Hf O O O O O Ga Ga O Ga O O O Ga O Ga Te O O O O O O Ga Te", "tags": "101001111001011111000011000010001111110101010010000100011110101101010100221221221222211121211122222122112111212212211112111122121221112121111222111111111111111111111", "positions_angstrom": [[3.105, 5.292, 10.059], [8.64, 5.703, 7.569], [2.251, 9.812, 9.196], [5.654, 4.928, 6.76], [6.681, 10.021, 8.869], [5.927, 0.897, 9.122], [0.563, 4.117, 11.94], [3.553, 6.682, 10.75], [1.707, 4.871, 9.281], [6.353, 4.644, 8.206], [8.553, 8.902, 7.451], [1.135, 2.654, 12.33], [1.719, 0.686, 8.55], [8.362, 1.147, 11.957], [9.491, 4.178, 12.304], [9.273, 10.382, 11.43], [4.606, 0.498, 10.006], [0.342, 0.214, 11.784], [2.967, 1.622, 5.981], [2.766, 3.223, 5.67], [8.082, 9.222, 8.948], [2.188, 3.916, 8.039], [7.889, 7.924, 9.909], [1.465, 1.335, 11.46], [8.873, 7.211, 5.422], [7.969, 4.474, 8.416], [9.904, 9.843, 5.41], [2.728, 4.519, 6.624], [1.36, 5.022, 16.428], [0.227, 0.651, 5.951], [0.451, 7.987, 6.792], [4.494, 1.259, 5.488], [7.038, 3.453, 12.096], [9.118, 10.196, 9.802], [8.332, 4.425, 9.959], [2.872, 8.368, 9.356], [1.457, 1.606, 9.853], [6.659, 8.176, 12.257], [8.563, 2.838, 6.028], [2.937, 0.883, 11.984], [8.208, 5.837, 5.998], [6.78, 1.912, 10.032], [2.876, 1.287, 7.575], [5.644, 1.185, 12.297], [8.455, 3.114, 7.642], [5.592, 3.574, 5.894], [1.292, 7.861, 14.31], [9.53, 8.482, 6.238], [0.432, 0.506, 7.567], [6.58, 5.996, 5.951], [1.726, 0.815, 5.289], [2.177, 7.627, 10.682], [4.114, 5.325, 6.885], [0.811, 6.047, 8.578], [7.326, 1.817, 5.613], [8.14, 7.63, 11.544], [4.372, 6.618, 12.116], [4.421, 0.331, 11.622], [5.161, 7.958, 12.684], [1.43, 6.865, 7.326], [6.971, 1.907, 11.642], [1.761, 5.754, 6.175], [8.102, 4.584, 11.562], [0.731, 4.192, 10.333], [8.563, 4.352, 5.343], [7.547, 6.034, 11.929], [5.712, 1.647, 7.727], [4.361, 7.797, 9.792], [5.797, 2.002, 6.156], [8.826, 9.083, 12.231], [2.737, 7.598, 7.956], [9.898, 2.016, 5.647], [8.197, 3.086, 21.898], [9.671, 10.086, 23.282], [2.742, 2.962, 14.856], [9.673, 3.086, 23.282], [1.834, 8.335, 22.179], [6.752, 8.348, 20.046], [0.467, 4.834, 23.65], [2.947, 6.585, 21.894], [9.665, 8.325, 19.259], [5.668, 6.587, 21.701], [8.526, 1.337, 23.711], [3.275, 4.836, 23.709], [8.195, 6.589, 21.898], [2.067, 2.726, 17.548], [5.956, 2.938, 19.387], [0.491, 6.842, 16.094], [0.466, 8.336, 23.653], [1.056, 0.087, 15.307], [5.667, 10.086, 21.701], [5.927, 10.083, 19.351], [1.652, 5.001, 19.89], [0.32, 6.545, 19.663], [0.42, 3.085, 21.694], [5.715, 1.335, 23.658], [2.949, 3.086, 21.894], [8.526, 8.338, 23.711], [4.421, 3.084, 23.284], [3.973, 3.238, 19.188], [7.084, 1.337, 22.186], [3.274, 1.336, 23.708], [3.034, 8.496, 16.233], [5.555, 2.619, 15.456], [7.086, 4.837, 22.184], [7.054, 9.68, 17.628], [2.96, 8.406, 18.381], [0.438, 10.067, 19.561], [0.418, 10.084, 21.695], [6.561, 4.829, 19.947], [0.418, 6.586, 21.696], [8.527, 4.838, 23.71], [8.327, 8.141, 17.726], [7.082, 8.337, 22.188], [1.836, 4.834, 22.179], [1.692, 1.201, 20.06], [2.737, 4.698, 18.228], [3.025, 1.333, 18.634], [9.733, 0.501, 18.278], [4.418, 10.085, 23.285], [1.698, 8.378, 20.058], [5.268, 1.335, 18.036], [9.395, 5.266, 19.598], [5.651, 6.677, 19.554], [1.835, 1.336, 22.178], [9.671, 6.586, 23.282], [4.984, 8.209, 18.031], [5.715, 4.835, 23.655], [1.429, 7.02, 17.93], [4.418, 6.584, 23.285], [5.67, 3.085, 21.7], [5.472, 8.424, 16.018], [7.588, 4.487, 15.245], [7.042, 6.524, 18.109], [3.273, 8.336, 23.707], [3.945, 10.061, 19.359], [0.466, 1.337, 23.65], [6.829, 1.277, 20.062], [3.783, 6.325, 19.018], [7.892, 1.234, 15.972], [9.777, 0.365, 16.374], [2.946, 10.086, 21.895], [8.195, 10.087, 21.898], [5.714, 8.336, 23.66], [7.314, 7.678, 15.748], [5.173, 10.246, 15.536], [8.193, 6.142, 15.284], [1.268, 3.232, 15.927], [9.807, 6.389, 14.477], [0.263, 6.777, 12.891], [9.732, 6.998, 11.496], [1.817, 10.134, 18.027], [9.799, 8.804, 16.449], [6.056, 1.076, 16.333], [1.335, 5.301, 12.734], [8.075, 5.036, 18.468], [4.361, 3.96, 14.974], [7.481, 3.396, 17.888], [4.862, 7.758, 14.275], [4.359, 9.325, 12.221], [9.27, 6.249, 17.02], [10.087, 2.497, 15.944], [4.161, 4.782, 16.668], [8.24, 3.07, 16.11], [2.382, 9.421, 14.649]]}, "structure_after_r2SCAN": {"cell_angstrom": [10.5, 10.5, 29.0], "elements": "O O O Si O Si Si Si Si O O O Si O O Si O O Si O Si O O Si O Si O Si O Si O O O O O Si O O Si O Si O O O O O O Si O O O O O O O Si O Si Si Si Si O Si O O O O O Si O O O O Hf O Hf Hf O O O O O O O O O Hf Hf O O O Hf O Hf O O O O Hf O Hf O O O Hf O Hf Hf O O O O Hf Hf Hf O Hf Hf O Hf O O O Hf Hf Hf O O O Hf O Hf O O O O O O O O Hf O O O O O Ga Ga O Ga O O O Ga O Ga Te O O O O O O Ga Te", "tags": "101001111001011111000011000010001111110101010010000100011110101101010100221221221222211121211122222122112111212212211112111122121221112121111222111111111111111111111", "positions_angstrom": [[3.125, 5.306, 10.038], [8.64, 5.703, 7.569], [2.234, 9.811, 9.217], [5.654, 4.928, 6.76], [6.681, 10.021, 8.869], [5.949, 0.91, 9.113], [0.633, 4.165, 11.919], [3.6, 6.685, 10.725], [1.721, 4.877, 9.265], [6.353, 4.644, 8.206], [8.553, 8.902, 7.451], [1.217, 2.706, 12.321], [1.719, 0.686, 8.55], [8.336, 1.093, 11.989], [9.566, 4.169, 12.304], [9.294, 10.381, 11.427], [4.608, 0.538, 9.973], [0.342, 0.276, 11.797], [2.967, 1.622, 5.981], [2.766, 3.223, 5.67], [8.082, 9.222, 8.948], [2.188, 3.916, 8.039], [7.908, 7.895, 9.852], [1.481, 1.375, 11.449], [8.873, 7.211, 5.422], [7.969, 4.474, 8.416], [9.904, 9.843, 5.41], [2.728, 4.519, 6.624], [1.545, 5.322, 16.197], [0.227, 0.651, 5.951], [0.451, 7.987, 6.792], [4.494, 1.259, 5.488], [7.103, 3.464, 12.101], [9.114, 10.196, 9.809], [8.323, 4.475, 9.97], [2.862, 8.371, 9.352], [1.464, 1.621, 9.844], [6.734, 8.212, 12.102], [8.563, 2.838, 6.028], [2.941, 0.865, 11.96], [8.208, 5.837, 5.998], [6.818, 1.913, 10.027], [2.876, 1.287, 7.575], [5.637, 1.234, 12.269], [8.455, 3.114, 7.642], [5.592, 3.574, 5.894], [1.499, 8.118, 14.043], [9.53, 8.482, 6.238], [0.432, 0.506, 7.567], [6.58, 5.996, 5.951], [1.726, 0.815, 5.289], [2.208, 7.625, 10.717], [4.114, 5.325, 6.885], [0.811, 6.047, 8.578], [7.326, 1.817, 5.613], [8.242, 7.619, 11.465], [4.467, 6.626, 12.06], [4.441, 0.364, 11.578], [5.26, 7.988, 12.585], [1.43, 6.865, 7.326], [6.989, 1.921, 11.636], [1.761, 5.754, 6.175], [8.176, 4.599, 11.584], [0.752, 4.188, 10.312], [8.563, 4.352, 5.343], [7.7, 6.065, 12.044], [5.712, 1.647, 7.727], [4.359, 7.82, 9.765], [5.797, 2.002, 6.156], [8.952, 9.027, 12.199], [2.737, 7.598, 7.956], [9.898, 2.016, 5.647], [8.344, 3.422, 21.617], [9.818, 10.421, 23.002], [2.954, 3.315, 14.58], [9.819, 3.421, 23.002], [1.98, 8.67, 21.899], [6.92, 8.672, 19.776], [0.613, 5.169, 23.369], [3.093, 6.92, 21.614], [9.841, 8.653, 18.985], [5.814, 6.922, 21.42], [8.672, 1.672, 23.43], [3.421, 5.171, 23.428], [8.342, 6.924, 21.618], [2.248, 3.011, 17.26], [6.148, 3.261, 19.074], [0.66, 7.143, 15.818], [0.613, 8.671, 23.372], [1.251, 0.359, 15.038], [5.813, 10.421, 21.421], [6.093, 10.396, 19.065], [1.823, 5.33, 19.608], [0.481, 6.867, 19.387], [0.567, 3.42, 21.414], [5.862, 1.67, 23.377], [3.096, 3.421, 21.614], [8.673, 8.673, 23.431], [4.567, 3.42, 23.004], [4.152, 3.526, 18.914], [7.231, 1.672, 21.906], [3.42, 1.672, 23.427], [3.203, 8.801, 16.003], [5.699, 2.873, 15.17], [7.232, 5.172, 21.904], [7.235, 9.959, 17.334], [3.119, 8.721, 18.113], [0.605, 10.399, 19.273], [0.564, 10.42, 21.415], [6.723, 5.149, 19.656], [0.565, 6.921, 21.415], [8.674, 5.174, 23.429], [8.521, 8.443, 17.446], [7.229, 8.672, 21.907], [1.982, 5.169, 21.899], [1.854, 1.528, 19.781], [2.92, 4.984, 17.956], [3.197, 1.641, 18.365], [9.911, 0.813, 17.971], [4.564, 10.42, 23.005], [1.86, 8.711, 19.787], [5.463, 1.624, 17.731], [9.533, 5.623, 19.318], [5.825, 6.99, 19.28], [1.981, 1.671, 21.898], [9.818, 6.921, 23.002], [5.158, 8.552, 17.814], [5.862, 5.17, 23.374], [1.566, 7.364, 17.656], [4.565, 6.92, 23.004], [5.817, 3.42, 21.42], [5.68, 8.679, 15.813], [7.734, 4.776, 14.976], [7.203, 6.85, 17.822], [3.42, 8.671, 23.426], [4.113, 10.39, 19.105], [0.613, 1.672, 23.37], [6.986, 1.603, 19.78], [3.961, 6.626, 18.718], [8.067, 1.521, 15.679], [9.962, 0.666, 16.071], [3.092, 10.421, 21.614], [8.341, 10.422, 21.618], [5.861, 8.671, 23.379], [7.521, 7.981, 15.458], [5.365, 10.471, 15.239], [8.343, 6.436, 14.934], [1.466, 3.542, 15.643], [9.995, 6.664, 14.213], [0.46, 6.958, 12.602], [9.825, 6.995, 11.261], [1.99, 10.455, 17.755], [9.999, 9.091, 16.174], [6.227, 1.333, 16.02], [1.42, 5.382, 12.635], [8.286, 5.373, 18.103], [4.581, 4.273, 14.72], [7.677, 3.715, 17.588], [5.011, 7.818, 14.182], [4.42, 9.345, 12.148], [9.427, 6.524, 16.734], [10.28, 2.8, 15.648], [4.389, 5.046, 16.431], [8.424, 3.353, 15.804], [2.569, 9.684, 14.408]]}, "run_times": ["melt and quench of 2 cells with the learned potential PET-MAD, 64 runs (165 atoms): 2,039 to 6,008 s each on 4 vCPUs (AMD EPYC, Intel Xeon).", "r²SCAN relaxation, 128 runs (165 atoms): 120 to 684 s each on 16 vCPUs (AMD EPYC, Intel Xeon).", "HSE06 single point, 4 runs (165 atoms): 611 to 783 s each on 16 vCPUs (AMD EPYC)."]}